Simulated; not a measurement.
{"property": "core-level binding energies and their shifts (XPS)", "surface": "hydroxylated α-Al₂O₃(0001), with 15.3 bridging OH per nm²", "species": "What this step leaves on the surface.", "step": "Neutral ligand's displacement, on hydroxylated α-Al₂O₃(0001), with 15.3 bridging OH per nm²: a surface O displaces CO from Co(CO)₃(NO)", "equation": "Co(CO)₃(NO) → Co(CO)₂(NO)* + CO", "notation": "A star marks what is bound to the surface. CO is carbonyl and NO is nitrosyl.", "molecules": ["Co(CO)₃(NO), tricarbonyl(nitrosyl)cobalt", "CO, carbon monoxide"], "structure_from": "r²SCAN+rVV10 in our DFT code relaxed it, after a search with a learned potential. In that functional the step's energy is +0.45 eV, where a negative one is downhill. That doesn't show that the step occurs, and the product may have lower forms.", "series": ["Core levels after a step on several surfaces: a surface X displaces CO from Co(CO)₃(NO), changing the surface", "Core levels after a step on hydroxylated α-Al₂O₃(0001), with 15.3 bridging OH per nm²: a surface O displaces CO from a precursor of Co, changing the rest of the precursor"], "slab": "The slab was cut from the bulk crystal, with 4 Al–O₃–Al layers, of which the lowest is held. Each outer Al was replaced by three H. Its back is bare and relaxed. Here its cell has 49 Al, 87 O, 21 H, Co, 2 C and N in all, on 1.37 nm², which makes 0.73 of the added species per nm².", "definition": "A binding energy is the energy that takes one electron out of that atom's core shell, with the other electrons relaxed and the nuclei held, as in the main line of an X-ray photoelectron spectrum (XPS). It counts from the clean face's vacuum level, with the substrate's own lines held where they are on the clean face, as spectra are aligned in practice. A measured spectrum counts from the sample's Fermi level, and so lies several eV lower, so it's the distances between the lines here, the substrate's included, that compare with one. A shift is this line less the other, so that a positive one is a higher binding energy. Its initial-state part is the change in the depth of the shell's Kohn–Sham level without a hole, and its final-state part is the rest, which is negative where the hole is better screened. Satellites, multiplets and vibrations are left out.", "method": "Plane-wave PAW DFT in VASP 6.6.1, in r²SCAN, HSE06 and PBEsol, all on that one structure, with a cutoff of 450 eV, real-space projectors, Gaussian smearing of 0.05 eV, the Γ point, and the Coulomb kernel cut off across the vacuum. The PAW files are Al_GW, O, H, Co, C and N_GW. Each energy is the difference of two self-consistent total energies, with and without the hole (ΔSCF). The hole is spherical and has no spin, and the rest of the core is frozen. The runs have no spin. The electron leaves the slab. Our own classical correction turns the thin slab, with a hole in every cell, into a thick solid with one hole. It treats the hole as a charge in a layered dielectric (after Komsa and Pasquarello, Phys. Rev. Lett. 110, 095505, 2013), whose permittivity is the slab's own answer to a field in r²SCAN. With a hole the bands' fillings are held, with few or no empty bands, so VASP's warnings of too few bands and of their order are expected. The energy is minimised until a step gains under 3 meV, or for at most 16 steps (twice, if those still gain over 30), in PBEsol from the ground state's orbitals, and then in each other functional from the last one's. That aims at the state which grows out of the ground state, though where the hole pulls an empty level down, electrons can drift into it. Charges are Bader's, from critic2, and count the hole's own. They're only a rough guide to a shift, since a hole makes its atom's basin swell, and the border between two atoms of one element moves easily. So a species' gain of Bader electrons overstates what the hole draws from the slab, most of all where its atom is bonded to the surface. A bond here is a distance within about 0.4 Å of the sum of two covalent radii.", "scale": "The calculation gives only differences, so each functional is made to match one measured line of each element, which no shift depends on: Co 2p3/2 at 778.06 eV from the Fermi level in CoTe₂ (as given by Shelke et al., 2025), with HSE06 made to match r²SCAN on CoCp(CO)2 gas instead; O 1s at 539.9 eV in H2O gas (as given by Ozaki et al., 2016); N 1s at 405.52 eV in NH3 gas (as given by Jana and Herbert, 2023); C 1s at 290.84 eV in CH4 gas (as given by Wang and Chong, 2025); Al 2p3/2 at 72.7 eV from the Fermi level in aluminium (as given by Preobrajenski et al., 2021), with HSE06 made to match r²SCAN on AlCl3 gas instead. ", "known_errors": "Our lab check was on OH, water and small molecules on oxides, half of them on TiO₂. r²SCAN missed 14 measured shifts between two lines of one element in one sample by 0.30 eV on average, or 11% of their mean size (HSE06 by 0.31 eV and PBEsol by 0.29 eV), and by 1.1 at most, and had the right sign in 14 of the 14 of 0.2 eV or more. It missed 4 distances between lines of unlike elements by 0.34 eV on average, or 0.16% (HSE06 by 0.26 eV and PBEsol by 0.53 eV), and by 0.5 at most. That met our own marks. It had no case like this one, with such a species on this sort of substrate, so these values' errors may be larger. A transition metal's own line in a compound is less sure: r²SCAN missed 6 measured shifts of Ti, Cr, Fe and Co between gases by 0.45 eV on average, or 18% (HSE06 by 0.30 eV). The scale of Co and Al is set in a metallic crystal, and carries over to other materials less well. On such scales r²SCAN's binding energies of gases were off from measurements by -0.1 to +0.1 eV for Sn, -1.2 to -0.3 eV for Ti, -1.1 to -0.3 eV for Cr, +0.3 to +0.4 eV for Fe and +0.2 to +0.9 eV for Co (at most 0.3%), and no other element was tested. A distance between such a line and another element's has that error too, and shifts between like compounds should be surer. On the molecules by which we chose the PAW files, r²SCAN's shifts differed on average from those of all-electron PySCF, whose whole core relaxes, by 0.04 eV for Co (5%; 2 molecules; 0.17 eV in the final-state part alone), 0.03 eV for O (2%; 8 molecules; 0.05 eV in the final-state part alone), 0.04 eV for N (1%; 8 molecules; 0.02 eV in the final-state part alone), 0.05 eV for C (1%; 10 molecules; 0.03 eV in the final-state part alone) and 0.15 eV for Al (6%; 6 molecules; 0.09 eV in the final-state part alone). In tests on a few insulators and semiconductors, a line moved by 0.03 eV on average and 0.16 at most with the holes twice as far apart, at the same coverage (21 holes, in PBEsol); by 0.03 eV on average and 0.10 at most with a thicker slab (9 holes, in PBEsol); by 0.01 eV on average and 0.08 at most with a finer k-mesh (15 holes, in PBEsol); by 0.03 eV on average and 0.13 at most with a cutoff of 600 eV and exact projectors (9 holes, in r²SCAN). Between our thin slabs of one compound, the distance of the substrate's own lines from each other varies by up to about 0.4 eV (0.7 in SrTiO₃). No shift of a surface species from a free molecule was checked against measurements, and such a one also has the error of the face's vacuum level. The lines are for this coverage, and include the field of the species in the other cells. In three PBEsol tests outside metals, a quarter of the coverage moved a line by 0.14 to 0.37 eV, or 14 to 27% of the species' change to the vacuum level. A line also depends on its structure: bonds 0.02 Å shorter moved one molecule's Hf 4f by 0.22 eV.", "substrate": {"about": "Its own lines are of a hole on one atom near the clean slab's middle, which is only 4 Å under its outermost atoms, moved by their initial-state shifts to the mean of that element's atoms there.", "binding_energy_eV": {"Al 2p3/2": {"r²SCAN": 77.52, "HSE06": 77.42, "PBEsol": 77.28}, "O 1s": {"r²SCAN": 534.24, "HSE06": 534.16, "PBEsol": 534.34}}, "standard_deviation_of_those_atoms'_levels_in_r²SCAN_eV": {"Al": 0.13, "O": 0.04}, "electronic_permittivity_in_the_slab's_middle_in_r²SCAN": 3.2, "change_of_the_vacuum_level_from_the_clean_face's_in_r²SCAN_eV": 0.8}, "lines": [{"line": "Co 2p3/2", "atom": "Co1", "which_is": "Co in C2CoNO3, bonded to N and 2 C, and to O of the surface", "atoms_like_it_with_itself": 1, "bond_lengths_ang": {"N": [1.63], "C": [1.75, 1.76], "surface O": [2.08]}, "height_over_the_clean_face's_outermost_heavy_atom_ang": 2.1, "doubt": "Its energy was slow to settle, probably as electrons drifted into a level that the hole pulls down. So every functional's value may include some or all of that transfer, and a measured line may be split, or lie higher. ", "binding_energy_eV": {"r²SCAN": 785.17, "HSE06": 785.11, "PBEsol": 785.1}, "shifts": [{"from": "free Co(CO)3(NO)'s Co bonded to N and 3 C", "eV": {"r²SCAN": -2.59, "HSE06": -2.45, "PBEsol": -2.59}, "initial-state_part_in_r²SCAN_eV": -1.75, "final-state_part_in_r²SCAN_eV": -0.84}], "in_r²SCAN": {"bader_charge_without_and_with_the_hole_e": [0.74, 0.63], "species'_gain_of_bader_electrons_with_the_hole": 0.22, "correction_for_the_hole's_images_already_included_eV": 2.52}}, {"line": "O 1s", "atom": "O2", "which_is": "O in C2CoNO3, bonded to N", "atoms_like_it_with_itself": 1, "bond_lengths_ang": {"N": [1.17]}, "height_over_the_clean_face's_outermost_heavy_atom_ang": 3.6, "doubt": "Its energy was slow to settle, probably as electrons drifted into a level that the hole pulls down. So every functional's value may include some or all of that transfer, and a measured line may be split, or lie higher. ", "binding_energy_eV": {"r²SCAN": 537.72, "HSE06": 537.47, "PBEsol": 537.89}, "shifts": [{"from": "the substrate's own line", "eV": {"r²SCAN": 3.48, "HSE06": 3.32, "PBEsol": 3.55}, "initial-state_part_in_r²SCAN_eV": 4.19, "final-state_part_in_r²SCAN_eV": -0.71}, {"from": "free Co(CO)3(NO)'s O bonded to N", "eV": {"r²SCAN": -2.53, "HSE06": -2.49, "PBEsol": -2.5}, "initial-state_part_in_r²SCAN_eV": -1.59, "final-state_part_in_r²SCAN_eV": -0.94}], "in_r²SCAN": {"bader_charge_without_and_with_the_hole_e": [-0.54, -0.41], "species'_gain_of_bader_electrons_with_the_hole": 0.22, "correction_for_the_hole's_images_already_included_eV": 2.52}}, {"line": "N 1s", "atom": "N3", "which_is": "N in C2CoNO3, bonded to O and Co", "atoms_like_it_with_itself": 1, "bond_lengths_ang": {"O": [1.17], "Co": [1.63]}, "hydrogen_bonds": ["accepted from O, 2.14 Å from the H"], "height_over_the_clean_face's_outermost_heavy_atom_ang": 2.8, "rerun": "So r²SCAN and HSE06 were run again from r²SCAN's own ground state, which stops sooner, with less of that transfer, and those are the values here. Where a transfer is real, the first value may be the better one. PBEsol's correction for the images takes the new dipole too. At first r²SCAN gave 405.87 eV.", "doubt": "Its energy was slow to settle, probably as electrons drifted into a level that the hole pulls down. So every functional's value may include some or all of that transfer, and a measured line may be split, or lie higher. ", "binding_energy_eV": {"r²SCAN": 406.0, "HSE06": 406.19, "PBEsol": 406.08}, "shifts": [{"from": "free Co(CO)3(NO)'s N bonded to O and Co", "eV": {"r²SCAN": -2.51, "HSE06": -2.49, "PBEsol": -2.49}, "initial-state_part_in_r²SCAN_eV": -1.51, "final-state_part_in_r²SCAN_eV": -1.0}], "in_r²SCAN": {"bader_charge_without_and_with_the_hole_e": [0.16, -0.29], "species'_gain_of_bader_electrons_with_the_hole": 0.23, "correction_for_the_hole's_images_already_included_eV": 2.49}}, {"line": "C 1s", "atom": "C4", "which_is": "C in C2CoNO3, bonded to O and Co", "atoms_like_it_with_itself": 2, "bond_lengths_ang": {"O": [1.15], "Co": [1.76]}, "height_over_the_clean_face's_outermost_heavy_atom_ang": 2.6, "doubt": "Its energy was slow to settle, probably as electrons drifted into a level that the hole pulls down. So every functional's value may include some or all of that transfer, and a measured line may be split, or lie higher. ", "binding_energy_eV": {"r²SCAN": 291.55, "HSE06": 292.09, "PBEsol": 291.51}, "shifts": [{"from": "free Co(CO)3(NO)'s C bonded to O and Co", "eV": {"r²SCAN": -2.33, "HSE06": -2.19, "PBEsol": -2.33}, "initial-state_part_in_r²SCAN_eV": -1.31, "final-state_part_in_r²SCAN_eV": -1.02}], "in_r²SCAN": {"bader_charge_without_and_with_the_hole_e": [0.94, 0.41], "species'_gain_of_bader_electrons_with_the_hole": 0.19, "range_of_the_like_atoms'_initial-state_shifts_from_this_one_eV": [0.0, 0.08], "correction_for_the_hole's_images_already_included_eV": 2.53}}, {"line": "O 1s", "atom": "O5", "which_is": "O in C2CoNO3, bonded to C", "atoms_like_it_with_itself": 2, "bond_lengths_ang": {"C": [1.15]}, "height_over_the_clean_face's_outermost_heavy_atom_ang": 3.0, "doubt": "Its energy was slow to settle, probably as electrons drifted into a level that the hole pulls down. So every functional's value may include some or all of that transfer, and a measured line may be split, or lie higher. ", "binding_energy_eV": {"r²SCAN": 537.87, "HSE06": 538.01, "PBEsol": 537.84}, "shifts": [{"from": "the substrate's own line", "eV": {"r²SCAN": 3.63, "HSE06": 3.86, "PBEsol": 3.5}, "initial-state_part_in_r²SCAN_eV": 3.5, "final-state_part_in_r²SCAN_eV": 0.13}, {"from": "free Co(CO)3(NO)'s O bonded to C", "eV": {"r²SCAN": -2.22, "HSE06": -2.12, "PBEsol": -2.25}, "initial-state_part_in_r²SCAN_eV": -1.27, "final-state_part_in_r²SCAN_eV": -0.95}], "in_r²SCAN": {"bader_charge_without_and_with_the_hole_e": [-1.17, -0.69], "species'_gain_of_bader_electrons_with_the_hole": 0.17, "range_of_the_like_atoms'_initial-state_shifts_from_this_one_eV": [0.0, 0.12], "correction_for_the_hole's_images_already_included_eV": 2.56}}, {"line": "O 1s", "atom": "O6", "which_is": "surface O bonded to H and 2 Al, and to Co of the species", "atoms_like_it_with_itself": 1, "bond_lengths_ang": {"H": [0.98], "Al": [1.87, 2.04], "species Co": [2.08]}, "hydrogen_bonds": ["donated to O, 2.06 Å from the H", "donated to O, 2.04 Å from the H"], "height_over_the_clean_face's_outermost_heavy_atom_ang": 0.1, "binding_energy_eV": {"r²SCAN": 535.92, "HSE06": 535.81, "PBEsol": 535.94}, "shifts": [{"from": "the substrate's own line", "eV": {"r²SCAN": 1.68, "HSE06": 1.66, "PBEsol": 1.6}, "initial-state_part_in_r²SCAN_eV": 1.46, "final-state_part_in_r²SCAN_eV": 0.22}], "in_r²SCAN": {"bader_charge_without_and_with_the_hole_e": [-1.45, -0.91], "correction_for_the_hole's_images_already_included_eV": 2.27}}], "agreement_of_the_functionals": {"shifts_whose_sign_they_agree_on": 8, "shifts_whose_sign_they_disagree_on": 0, "their_mean_span": "0.14 eV, or 5% of the shifts' mean size"}, "clean_face's_top_atoms'_binding_energies_in_r²SCAN_eV": ["O bonded to H and 2 Al, 0.0 Å deep: 535.89", "O bonded to 4 Al, 2.2 Å deep: 534.48"], "structure": {"about": "In Å, with z along the outward normal. The atoms with lines are numbered, and the rest of the species and the slab's nearest atoms follow.", "cell_ang": [[12.576, 0.0, 0.0], [-6.288, 10.891, 0.0], [0.0, 0.0, 21.0]], "atoms": ["Co1 0.00 0.00 0.00", "O2 -0.97 2.15 1.46", "N3 -0.60 1.35 0.70", "C4 -0.88 -1.45 0.46", "O5 -1.41 -2.37 0.90", "O6 0.19 -0.07 -2.07", "C 1.64 -0.32 0.52", "O 2.68 -0.53 0.97", "H 0.94 0.54 -2.17", "Al 0.55 -1.63 -3.05", "Al -1.27 0.46 -3.40", "H -1.27 1.74 -1.30", "H 3.38 0.10 -1.33", "H -0.18 -3.07 -1.35", "H 2.30 -1.94 -1.30", "H -2.28 -0.25 -1.29", "O -1.51 1.94 -2.21", "O -2.41 -0.51 -2.20", "O -0.83 -1.14 -4.28", "O 1.66 -0.66 -4.28", "O -0.58 -2.74 -2.16", "O 2.09 -2.09 -2.22", "O -0.07 1.59 -4.30", "O 1.18 2.57 -2.21", "O 3.00 0.37 -2.17", "H 1.34 2.77 -1.29", "H -2.71 -2.59 -2.10", "Al -0.36 3.06 -3.05", "H -1.37 -4.93 -1.29", "Al 1.45 0.97 -5.16", "Al 3.26 -1.11 -3.38"]}, "run_times": ["the ground state of a slab in VASP, in PBEsol and then r²SCAN and then HSE06, with its answer to a field (161 atoms): 2,756 s on 16 vCPUs (AMD EPYC).", "a core hole of a slab in VASP, in PBEsol and then r²SCAN and then HSE06, 6 runs (161 atoms): 1,126 to 2,580 s each on 16 vCPUs (AMD EPYC, Intel Xeon).", "a core hole of a slab in VASP, in r²SCAN and then HSE06 (161 atoms): 2,157 s on 16 vCPUs (Intel Xeon)."]}